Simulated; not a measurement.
{"formula": "Mn3Nb6O11", "space_group": "P-3m1", "property": "magnetic ordering temperature, exchange couplings and magnons", "method": {"name": "r²SCAN linear response, with a classical Monte Carlo", "program": "The DFT code and UppASD 6.0.2"}, "notes": ["These values belong to the calculated collinear order, which may well not be the real one, and another order would have others.", "The spins are turned slightly, with all the electrons free to relax, and the energy is mapped on E = −Σ J e·e over pairs of unit vectors, so a positive J favours parallel spins.", "The magnons are from linear spin-wave theory without anisotropy.", "The response leaves out the U with which the crystal was relaxed.", "The Curie–Weiss temperature is much rougher than an ordering temperature, and can have the wrong sign where couplings compete.", "A coupling's neighbours are the number of such pairs that an atom of its first site has, on average.", "With the same couplings, quantum spins S would have mean-field and Curie–Weiss temperatures (S + 1)/S times as large as these classical ones.", "An element's sites are numbered as they come in the structure.", "The remaining notes are on the crystal's structure and ground state.", "In our tests on oxides of divalent Mn or Ni, the gap in r²SCAN with a U was mostly too narrow, by up to 1.8 eV.", "r²SCAN+U can choose the wrong magnetic order, or give one to a crystal that really has none."], "caution": "The crystal's structure or ground state is in some doubt; see the notes after the results.", "structure": {"cell": {"a": 6.086, "c": 7.646}, "sites": [["Mn", "1a", 0, 0, 0], ["Mn", "2d", "1/3", "2/3", 0.0697], ["Nb", "6i", 0.1543, 0.8457, 0.6486], ["O", "2d", "1/3", "2/3", 0.8029], ["O", "3f", 0.5, 0, 0.5], ["O", "6i", 0.1566, 0.8434, 0.1841]], "relaxed_in": "r²SCAN+U (U = 1.7 eV on Mn)", "starting_structure": "a calculated one from the Materials Project"}, "values": {"neel_temperature_K": 83, "mean_field_temperature_K": 155, "curie_weiss_temperature_K": -195, "model_keeps_the_order": true, "magnon_bandwidth_meV": 25, "fastest_magnon_speed_km_per_s": 2.8, "slowest_magnon_speed_km_per_s": 1.5, "mean_spins_with_what_they_induce_μB": {"Mn1": 4.95, "Mn2": 4.97}, "chief_couplings": [{"pair": "Mn1–Mn2", "distance_Å": 3.55, "neighbours": 6, "spins": "opposed", "J_meV": -10.4}, {"pair": "Mn2–Mn2", "distance_Å": 3.67, "neighbours": 3, "spins": "parallel", "J_meV": -3.2}, {"pair": "Mn2–Mn2", "distance_Å": 6.09, "neighbours": 6, "spins": "parallel", "J_meV": -0.25}, {"pair": "Mn2–Mn2", "distance_Å": 7.46, "neighbours": 3, "spins": "opposed", "J_meV": -0.3}]}, "ground_state": {"method": "r²SCAN+U", "program": "dft", "energy_above_hull_meV_per_atom": 0, "magnetic_order": "antiferromagnetic", "kind_of_order_is_decided_in_this_method": false}, "notes_on_the_results": {"notes": ["In this calculation it is an insulator.", "All of one atom's couplings add up to: Mn1 +63.0, Mn2 +21.9 meV. In such a sum each counts as positive where it favours this order. The model fades them out between 7 and 14 Å, and each sum is of the faded ones, though the chief couplings are given whole. In the model, parallel spins lie 43 meV per spin above this order, with the structure held.", "In the model this order is stable against every small turn, so no spiral, canting or other order lies lower.", "The response is on a k-mesh of 72 points, with a smearing of 0.05 eV.", "For Cr, Mn, Fe and Ni, r²SCAN's couplings are usually too strong (judging by Alaei et al., arXiv:2504.15764). Classical spins order too low, which partly hides that in the temperature.", "The remaining notes are on the crystal's structure and ground state.", "The lowest calculated mixture of competing phases rests on the fitted energy of Mn, with which that metal's compounds are usually off by 0.1 eV for each of its atoms, and seldom by over 0.3. Alloys and other metal-rich compounds of Mn are left out in r²SCAN+U, and one of them might lower the mixture.", "The magnetic order is undecided, since the lowest states are too close to rank with confidence.", "The gap depends on the order: in r²SCAN+U and on the same k-points, another state, with a net moment of 5.0 μB per formula unit, has a gap that is 0.11 eV narrower."]}, "run_times": {"this_property": ["r²SCAN single point (40 atoms, 36 k-points, spin-polarised, light settings): 8 s on 16 vCPUs (AMD EPYC).", "r²SCAN single point with exchange couplings (40 atoms, 72 k-points, spin-polarised): 11 min on 16 vCPUs (Intel Xeon).", "UppASD, classical Heisenberg Monte Carlo temperature scan with the model's ground state and spin waves (6 spins and 384 couplings per cell, supercells of some thousands of spins): 3.7 min on 2 vCPUs (AMD EPYC).", "Together these used 3.2 vCPU-hours."]}}